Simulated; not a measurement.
{"formula": "Ni4PdIn", "space_group": "F-43m", "property": "Bader charges", "method": {"name": "r²SCAN, with Bader's analysis of the density", "program": "our DFT code", "known_error": "In our tests on over 100 crystals, our DFT code's and VASP's mean charges of an element differed by 0.01 e in the median, and by about 0.3 e at most, in perchlorates, where our DFT code's match a calculation with all the electrons."}, "notes": ["A Bader charge is not an oxidation state: in a salt it's usually smaller, and in an alloy it also counts how the atoms share the space.", "Our own script averages the atoms' charges, and gives any maximum of the density on a bond between two like atoms of a non-metal or metalloid to those atoms.", "Electrons between the atoms, as in an electride, count as an atom's unless the density has a maximum there."], "caution": "The crystal's structure or ground state is in some doubt; see the notes after the results.", "values": {"mean_charges_e": {"Ni": -0.11, "Pd": -0.33, "In": 0.77}, "mean_basin_volumes_Å3": {"Ni": 11.3, "Pd": 16.2, "In": 14.5}}, "structure": {"cell": {"a": 6.726}, "sites": [["Ni", "16e", 0.6254, 0.6254, 0.6254], ["Pd", "4a", 0, 0, 0], ["In", "4c", 0.25, 0.25, 0.25]], "relaxed_in": "r²SCAN", "starting_structure": "a calculated one from the Alexandria database"}, "ground_state": {"method": "r²SCAN", "program": "our DFT code", "energy_above_hull_meV_per_atom": 128, "magnetic_order": "ferromagnetic"}, "notes_on_the_results": {"notes": ["The remaining notes are on the crystal's structure and ground state.", "DFT often gives a metal weak moments that the real one lacks, so this one's may not be real."]}, "run_times": {"this_property": ["Our DFT code, r²SCAN single point with Bader charges (6 atoms, 11×11×11 k-mesh, spin-polarised): 65 s on 4 vCPUs (Intel Xeon)."]}}